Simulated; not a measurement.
{"formula": "HgBeSe2", "space_group": "I-42d", "property": "point defect", "of": {"defect": "Li on Hg's site"}, "method": {"name": "DD-RSH-CAM supercell at one k-point, with the atoms held where r²SCAN left them after a search in PBEsol, and corrected for its size", "program": "VASP 6.6.1, with our DFT code for the band gap and the permittivities, and pydefect 0.10.1 for the correction", "known_error": "Four deep acceptors' levels were 0.4 to 1.2 eV deeper than measured."}, "notes": ["Charges from +1 to −1 were calculated, in a supercell of 48 atoms whose images lie 10.6 Å apart. There, at one mean-value k-point, away from Γ, VASP relaxed nine defect structures with PBEsol, and then, with r²SCAN, the best at each charge that the defect held. A relaxation stops, often at its first step in the second functional, once it is predicted to gain under 4 meV more in the first or 8 meV in the second, and that gain is counted. One that runs out of steps may have up to 50 meV left. The size correction (after Kumagai and Oba) uses a static permittivity of 14.3 to 17.9 by axis.", "This Li has no valence electron left to give once the defect's charge is −1, so at +1 the further holes are on the host's atoms. Only the nearest neighbours are listed, so longer bonds may be left out.", "The remaining notes are on the crystal's structure and ground state.", "The gap in r²SCAN is typically 20 to 30% too narrow, by our tests."], "caution": "Some of these results are doubtful; see the notes after them.", "structure": {"cell": {"a": 5.743, "c": 10.849}, "sites": [["Hg", "4a", 0, 0, 0], ["Be", "4b", 0, 0, 0.5], ["Se", "8d", 0.3128, 0.25, 0.125]], "relaxed_in": "r²SCAN", "starting_structure": "a calculated one from the Alexandria database"}, "values": {"host_band_gap_eV": 2.17, "stable_charges": null, "transition_levels": [{"charges": "+1/-1", "above_valence_band_eV": null, "below_conduction_band_eV": null}]}, "ground_state": {"method": "r²SCAN", "program": "our DFT code", "energy_above_hull_meV_per_atom": 30, "magnetic_order": "none"}, "notes_on_the_results": {"notes": ["VASP then ran DD-RSH-CAM on two of the defect's structures and on the perfect cell, with the atoms held. Those are the states that were stable in r²SCAN or might become so, and the hybrid hasn't tested any other charge. The valence-band top is the perfect cell's highest level, moved by r²SCAN's step from its k-point to the true top, and the gap of 2.2 eV is DD-RSH-CAM's by our DFT code. These values leave out spin–orbit coupling, which narrows the ground state's gap by 0.08 eV. DD-RSH-CAM's share of exact exchange falls from 100% at short range to 13% at long range, which is the inverse of the crystal's electronic permittivity, and is half way between at 0.4 Å.", "The study in r²SCAN has these doubts. At a charge of +1, but for the move of the valence-band top to HSE06's, holes are bound hardly more deeply than in the perfect crystal, if at all, and may lie on the host. So that charge isn't counted. Whether a charge more positive than −1 is stable isn't known, since that turns on an energy that this method can't give. The hybrid ran only on its structures, so a level beside a charge of +1 isn't settled here either.", "As the Fermi level rises through the gap, the defect's charge seems to go from +1 to −1. (+1/−1) isn't settled, and came out 0.37 eV above the valence-band top and 1.80 eV below the conduction-band bottom. It takes more than one electron at once (negative U), and there the charge 0 lies 0.34 eV higher by a hydrogen-like estimate.", "Counting from the valence-band top, the study from r²SCAN's energies, in HSE06's gap of 1.9 eV, has (+1/−1) at 0.13 eV. That puts (+1/−1) 1.73 eV below HSE06's conduction-band bottom. Not all of that study's levels are settled.", "At a charge of −1, it has 4 Se at 2.56 Å, where Hg had 4 Se at 2.67 Å. At a charge of +1, it has 4 Se at 2.51 to 2.58 Å, where Hg had 4 Se at 2.67 Å, and two Se have formed a bond of 2.44 Å."]}, "run_times": {"this_property": ["Our DFT code, r²SCAN DFPT permittivity and Born charges with their ground state (8 atoms, 147 k-points, further k-points of its own for the field's response): 33 s on 16 vCPUs (AMD EPYC).", "Our DFT code, RPA@r²SCAN dielectric matrix at one q-point with its ground state (8 atoms, 4 k-points, 746 empty bands, 150 eV screening cutoff): 13 s on 16 vCPUs (AMD EPYC).", "Our DFT code, DD-RSH-CAM single point (8 atoms, 75 k-points): 36 s on 16 vCPUs (AMD EPYC).", "Our DFT code, DD-RSH-CAM's screened stand-in single point with band energies (8 atoms, 75 k-points, bands at 1 k-point): 33 s on 16 vCPUs (AMD EPYC).", "Our DFT code, r²SCAN single point (8 atoms, 75 k-points): 6 s on 4 vCPUs (AMD EPYC).", "Our DFT code, HSE06 single point with band energies (8 atoms, 75 k-points, bands at 1 k-point): 32 s on 16 vCPUs (AMD EPYC).", "Our DFT code, r²SCAN single point with band energies (8 atoms, 5×5×5 k-mesh, bands at 4 k-points): 8 s on 4 vCPUs (AMD EPYC).", "Our DFT code, r²SCAN DFPT Γ-point phonons, permittivity and Born charges with their ground state (8 atoms, 147 k-points, further k-points of its own for the field's response): 46 s on 16 vCPUs (AMD EPYC).", "pydefect, finite-size charge corrections, 10 runs: 2 to 4 s each on 4 vCPUs, summing to 25 s.", "Its runs, timed or not, include those on the perfect crystal, and the semilocal search for the defect's structures."]}}